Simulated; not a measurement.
{"formula": "Sr2Pt2GaAl", "space_group": "Ibam", "property": "relaxed structure and formation energy", "method": {"name": "r²SCAN", "program": "our DFT code", "known_error": "On alloys and other crystals with few anions or none in our tests, it missed measured formation enthalpies by 0.05 eV per atom and volumes by 1.5% on average. Its competing phases and elements may have used any of our builds. Put on one zero, their energies agreed within 0.13 meV per atom in nine of ten, but about one magnetic run in fifty ended in another state."}, "notes": ["A learned potential took the relaxation's first steps, and DFT finished it. No distortion of lower symmetry was looked for, except any that an order of spins or orbitals brings, so the crystal may be unstable against one.", "The values with spin–orbit coupling rest on a further run, with no atom moved. All the others leave it out. In our tests on six compounds, our DFT code and VASP differed by 0.01 eV per atom on average in the coupling's effect on the formation energy.", "The hull is built from a list of measured and predicted phases of these elements, in the same method. Most of those were relaxed by a learned potential and then loosely by DFT, which in a few left the potential's cell as it was.", "In our tests the cohesive energies of 22 transition metals missed by 0.4 eV per atom on average, and a compound carries its elements' errors in proportion.", "The states at the Fermi level are averaged over about 0.1 eV.", "The formation energy is relative to fcc Sr (ferromagnetic in r²SCAN, unlike the real metal; the moments lower that metal by about 8 meV per Sr atom), fcc Pt, α-Ga and fcc Al.", "Our list of phases has no other structure of this formula, so none was compared."], "values": {"formation_energy_eV_per_atom": -0.901, "energy_above_hull_meV_per_atom": 33, "cohesive_energy_eV_per_atom": 4.46, "band_gap_eV": 0.0, "states_at_fermi_level_per_eV_per_atom": 0.6, "unenhanced_sommerfeld_coefficient_mJ_per_K2_per_mol_of_atoms": 1.42, "density_g_per_cm3": 7.85, "volume_Å3_per_atom": 23.34, "magnetic_order": "none", "formation_energy_with_spin_orbit_eV_per_atom": -0.882, "band_gap_with_spin_orbit_eV": 0.0, "states_at_fermi_level_with_spin_orbit_per_eV_per_atom": 0.57, "dimensions_of_bonding": 3, "is_polar": false, "nearest_neighbours_Å": {"Pt–Al": 2.54, "Pt–Ga": 2.58, "Sr–Ga": 3.3}, "neighbours": {"Sr": "2 Ga at 3.30 Å, 2 Al at 3.32 Å, 6 Pt at 3.33 to 3.73 Å and 4 Sr (2 at 3.83 and 2 at 3.84 Å)", "Pt": "2 Al at 2.54 Å, 2 Ga at 2.58 Å and 5 Sr at 3.33 to 3.39 Å", "Ga": "4 Pt at 2.58 Å, 2 Al at 3.13 Å, 2 Ga at 3.14 Å and 4 Sr at 3.30 Å", "Al": "4 Pt at 2.54 Å, 2 Ga at 3.13 Å, 2 Al at 3.14 Å and 4 Sr at 3.32 Å"}, "shortest_distances_of_other_pairs_Å": {"Pt–Pt": 3.98}, "lowest_mixture_of_other_formulas": [{"formula": "SrPtAl", "space_group": "P4/nmm", "share_of_atoms": 0.5, "formation_energy_eV_per_atom": -0.947, "structure_is_from": "Alexandria"}, {"formula": "SrPtGa", "space_group": "P2_13", "share_of_atoms": 0.5, "formation_energy_eV_per_atom": -0.92, "structure_is_from": "Alexandria"}], "energy_above_that_mixture_meV_per_atom": 33}, "structure": {"cell": {"a": 6.265, "b": 14.232, "c": 6.282}, "sites": [["Sr", "8j", 0.2467, 0.1723, 0], ["Pt", "8j", 0.2439, 0.4103, 0], ["Ga", "4a", 0, 0, 0.25], ["Al", "4b", 0.5, 0, 0.25]], "relaxed_in": "r²SCAN", "before_relaxation": {"source": "a calculated one from the Alexandria database", "space_group": "Ibam", "cell": {"a": 6.319, "b": 14.295, "c": 6.316}, "sites": [["Sr", "8j", 0.2465, 0.1723, 0], ["Pt", "8j", 0.2422, 0.409, 0], ["Ga", "4a", 0, 0, 0.25], ["Al", "4b", 0.5, 0, 0.25]]}}, "notes_on_the_results": {"notes": ["No lower state came from starting with parallel spins."]}, "run_times": {"relaxation_and_ground_state": ["The learned potential PET-MAD, first guess at the structure, which DFT may not use (12 atoms): 11 s on 4 vCPUs (Intel Xeon).", "Our DFT code, r²SCAN single point, 4 runs (12 atoms): from 10 s (120 k-points, light settings) to 23 s (120 k-points, spin-polarised, light settings) on 4 vCPUs (AMD EPYC), summing to 68 s.", "Our DFT code, r²SCAN single point (12 atoms, 320 k-points): 10 s on 16 vCPUs (AMD EPYC).", "Our DFT code, r²SCAN relaxation (12 atoms, 147 k-points, 7 steps): 18 s on 16 vCPUs (AMD EPYC).", "Our DFT code, r²SCAN single point with band energies (12 atoms, 200 k-points, bands at 169 k-points): 19 s on 16 vCPUs (AMD EPYC).", "Our DFT code, r²SCAN single point with density of states (12 atoms, 64 k-points, 512-point k-mesh for the density of states): 13 s on 16 vCPUs (AMD EPYC).", "Our DFT code, r²SCAN+SOC single point with density of states (12 atoms, 64 k-points, 512-point k-mesh for the density of states): 40 s on 16 vCPUs (AMD EPYC).", "Together these used 32 vCPU-minutes."]}}